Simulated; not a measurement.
{"formula": "Sr2LaAg", "space_group": "P4mm", "property": "a calculation that gave no result", "of": {"calculation": "a calculation of field gradients", "settings": {"element": "La", "spin_orbit": false}}, "method": {"name": "a calculation of field gradients, for the crystal as relaxed in r²SCAN", "program": "dft"}, "notes": ["The remaining notes are on the crystal's structure and ground state.", "r²SCAN can give a metal moments that are too large, or that the real one lacks, and can choose the wrong order."], "caution": "The crystal's structure or ground state is in some doubt; see the notes after the results.", "structure": {"cell": {"a": 3.942, "c": 10.216}, "sites": [["Sr", "1a", 0, 0, 0], ["Sr", "1b", 0.5, 0.5, 0.3432], ["La", "1a", 0, 0, 0.6372], ["Ag", "1b", 0.5, 0.5, 0.8026]], "relaxed_in": "r²SCAN", "starting_structure": "a calculated one from the Alexandria database"}, "ground_state": {"method": "r²SCAN", "program": "dft", "energy_above_hull_meV_per_atom": 58, "magnetic_order": "ferromagnetic", "kind_of_order_is_decided_in_this_method": false}, "notes_on_the_results": {"notes": ["The electrons settled in another state when they were calculated again.", "The remaining notes are on the crystal's structure and ground state.", "In its magnetic order, a distortion strains the crystal by up to 0.2% and shifts atoms by up to 0.08 Å, which is averaged out in the structure that is given."]}, "run_times": {"this_calculation": ["r²SCAN single point with electric field gradients (8 atoms, 1,248 k-points, spin-polarised): 33 min on 16 vCPUs (AMD EPYC).", "r²SCAN single point with electric field gradients (8 atoms, 1,248 k-points, spin-polarised): 19 min on 32 vCPUs (Intel Xeon).", "Together these used 19 vCPU-hours."]}}